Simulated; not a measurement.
{"title": "HF breaking the Si–O back bond of (*O)₃Si(CF₃), on α-cristobalite SiO₂(101) with 4.9 single silanols per nm²", "sort": "cleavage of a back bond", "process": "chemical etching, by neutral molecules or atoms in a vacuum, with no ions, light or solvent", "equation": "(*O)₃Si(CF₃) + HF(g) → (*O)₂SiF(CF₃) + *OH", "notation": "A star marks an atom that is bound to the rest of the solid, a dot a dangling bond, and (g) one molecule or atom in the gas.", "surface": "α-cristobalite SiO₂(101) with 4.9 single silanols per nm². On the reacting Si atom, CF₃ took the place of OH.", "molecules": ["HF, hydrogen fluoride"], "series": [{"series": "A molecule breaks one of a surface atom's bonds (the proton's relay: none; the surface: α-cristobalite SiO₂(101) with 4.9 single silanols per nm²; the site: 1; the bond: to *O (a back bond); the atom's end groups: (CF₃); the atom's bonds to the solid: 3)", "what_changes": "the etchant", "here": "HF"}, {"series": "A molecule breaks one of a surface atom's bonds (the etchant: HF; the surface: α-cristobalite SiO₂(101) with 4.9 single silanols per nm²; the site: 1; the bond: to *O (a back bond); the atom's end groups: (CF₃); the atom's bonds to the solid: 3)", "what_changes": "the proton's relay", "here": "none"}, {"series": "A molecule breaks one of a surface atom's bonds (the etchant: HF; the proton's relay: none; the surface: α-cristobalite SiO₂(101) with 4.9 single silanols per nm²; the site: 1; the bond: to *O (a back bond); the atom's bonds to the solid: 3)", "what_changes": "the atom's end groups", "here": "(CF₃)"}, {"series": "A molecule breaks one of a surface atom's bonds (the etchant: HF; the proton's relay: none; the atom's end groups: (CF₃); the atom's bonds to the solid: 3; the kind of bond: one to the solid)", "what_changes": "the surface and its site", "here": "α-cristobalite SiO₂(101) with 4.9 single silanols per nm²; site 1; (*O)₃Si(CF₃); bond to *O (a back bond)"}], "method": {"slab": "The slab was cut from the bulk crystal, with two sheets of tetrahedra. Its lowest layers are held at the bulk's places, and their cut bonds are capped with H. Its top was annealed with the learned potential PET-MAD-S 1.6, and r²SCAN+rVV10 then chose among several forms. For this record DFT relaxed all but the 40 held atoms of the slab's 114 (Si₃₂CH₁₅O₆₃F₃), in a periodic cell of 12.86 by 12.86 Å at 99° (1.63 nm²) that is 22.5 Å high. The cell's sides and the held atoms' places were set beforehand, with our DFT code, another plane-wave PAW code.", "dft": "Plane-wave PAW DFT in VASP 6.6.1, with a cutoff of 500 eV, the Γ point alone, Gaussian smearing of 0.01 eV and a dipole correction. Each gas is one molecule in a box, at the same cutoff. The PAW datasets are VASP's C_GW_new, F_GW_new, H_GW, O_GW_new and Si, whose projectors are applied in real space on slabs. Structures were converged on r²SCAN+rVV10's own forces, to 0.03 eV/Å unless a doubt says otherwise, by our optimiser, in which a learned potential only chooses the next point. Each energy is then a single point from a fresh start, with its total moment held at a whole number. Where a closed shell on a slab had orbitals that polarise easily, or a narrow gap, a start with opposed moments was tried too, and a triplet if that won, if the gap was narrow or, in r²SCAN+rVV10, if one atom had filled and empty levels close together. A molecule with a small gap was tried at other total moments. Other methods began from r²SCAN+rVV10's moments, and on a slab kept an open shell's total. The lowest state is given, and that search can miss a lower one. The values in HSE06-D3(BJ), rev-vdW-DF2 and RPBE are such single points on r²SCAN+rVV10's structures, and not those methods' own minima or saddles. RPBE has no dispersion term, so can put a state that dispersion binds, as it does a large adsorbed molecule, far too high. Short launches in RPBE start each run, seed its spins, and print the charges of r²SCAN+rVV10's orbitals, which they then hold still. Their energies and forces, of which VASP can warn, aren't used. HSE06's exact exchange is on VASP's coarser grid (PRECFOCK = Fast), which by an estimate puts about 1% of such cases off by 0.02 to 0.05 eV, or over 10% of a small value.", "search": "Paths were searched with the potential PET-MAD (PET-MAD-S 1.6, learned from r²SCAN without spin), with D3(BJ) added. From 3 choices of reacting atoms it relaxed 161 poses with the bonds half made, tried to climb from 11 of them to saddles, and drove the bonds from 16 other starts, and found 26 paths, repeats included. 8 of the lowest paths were then tried in DFT. The record gives one that runs downhill from the gas if there is one, and otherwise the lowest, preferring those without side reactions. Each saddle has a negative curvature in DFT, and was followed down on both sides. A lower path, or another reaction altogether, may exist. Any barrier between the gas and the path's start wasn't searched for in DFT. Beside those counts, a second search from 27 new starts, with another learned potential, offered DFT two further paths. The path that is given came from it. The lowest product was also sought by a second search, from new starts. DFT also relaxed an adsorbed form that an earlier search had met on this surface, for this step or another. That gave the adsorbed complex, in which the gas lies 5.4 Å from the nearest of the surface's reacting atoms.", "clusters": "A value “on a cluster” is the slab's in HSE06-D3(BJ), plus the named method's less HSE06-D3(BJ)'s on CH9FO3Si2, which is cut from each structure around the reacting atoms, with H on its 8 cut bonds. A gas is its own cluster. Those runs are PySCF's, all-electron and scalar-relativistic (X2C), with density fitting and no counterpoise correction. The functionals are in x2c-TZVPPall with added diffuse functions, and the VV10 and rVV10 terms are evaluated on densities that were converged without them. CCSD(T) is on restricted Hartree–Fock orbitals in x2c-TZVPPall, with a frozen core, and without the empty natural orbitals that MP2 and HSE06 hardly fill. MP2 adds those orbitals and the step to x2c-QZVPPall with diffuse functions, without extrapolating. Whatever the cluster leaves out, such as most of a molecule's binding by dispersion, stays the hybrid's. As a test of the cut, the change from r²SCAN+rVV10 to HSE06-D3(BJ) in the reaction energy differs by 0.04 eV between cluster and slab, or 10% of that value. In six steps of deposition, ωB97M-V's values on a cluster lay a mean 0.07 eV (6%) from its values on the whole slab in our DFT code, mostly binding more, and 0.19 eV (25%) for one adsorption.", "zero_point_terms": "They are harmonic, from the vibrations of 8 atoms at and around the reacting bonds, with all the others held. DFT's are from central differences of 0.03 Å, which soften the turning of an X–H, so that a free H₂'s or HF's reads up to about 200i cm⁻¹. "}, "known_errors": ["Where 17 saddles from the same search were set against experiments, mostly for small molecules on silicon and metals, r²SCAN+rVV10's energy from the gas was off by 0.38 eV on average (70% of their mean size), and too low in 16. Against seven measured activation energies of eliminations from silanes, halodisilanes and germanes in the gas, r²SCAN+rVV10 with zero-point terms was off by 0.18 eV on average (8%), and missed our mark on the changes between like reactions (0.28 eV off, or about 100% of their mean size). On those molecules ωB97M-V (7%) and CCSD(T) (5%) met our marks. The highest step of one atom's removal didn't predict the measured activation energies of eight whole etches of Si and SiO₂, and missed our mark. Three of those, all by halogens or their atoms, had a stage for which no path to a stable product was found, and the other five were off by 0.8 eV on average (about 80%). These checks, and any counts of repeated searches, are from calculations in our DFT code, another code. The quickest 26 of 28 steps that were searched afresh in both codes had the same sort of outcome, though in one a search found only a part of the path. Their r²SCAN+rVV10 barriers and other energies differed by a mean 0.018 eV (under 2%), and by at most 0.05 eV but for two reaction energies (0.13 and 0.28 eV), whose searches probably found different products. The other 2 weren't compared.", "In a random 44 steps with a whole barrier, a harder search from another seed moved that by a mean 0.04 eV (3%), and lowered no highest saddle by over 0.05 eV, but in two it found only a barrier 0.3 or 0.5 eV (5 or 48%) higher. Of eight with a partial or stray path, it lowered one by 1.05 eV (75% of those barriers' mean). Of 11 with no barrier, it gave a saddle in one. ", "Energies are electronic ones, extrapolated to no smearing, with no zero-point, thermal or entropy terms and no spin–orbit coupling. They hold for this slab and coverage, and the slab's size wasn't varied for this case."], "reacting_bonds": {"mechanism_searched": "The reacting Si atom gains F, and the O atom from which it parts gains H.", "site_and_mechanism": "directly", "bonds_to_form": ["Si81–F115", "O57–H116"], "bonds_to_break": ["F115–H116", "Si81–O57"]}, "outcome": "One saddle was found on the path.", "values": [{"quantity": "barrier", "definition": "The energy of the saddle less that of the adsorbed complex. The path itself starts 0.14 eV above the latter, and no barrier between those two was calculated.", "eV": {"r²SCAN+rVV10": 1.55, "CCSD(T) on a cluster": null, "HSE06-D3(BJ)": 1.7, "rev-vdW-DF2": 1.51, "RPBE": 1.68, "ωB97M-V on a cluster": null}, "agreement": "The slab's 3 methods with dispersion span 0.19 eV, or 12% of r²SCAN+rVV10's value.", "zero_point_term_to_add_eV": {"r²SCAN+rVV10": -0.08}}, {"quantity": "saddle's energy from the gas", "definition": "The energy of the saddle less that of the reactants apart. It's negative where the saddle lies below the gas's level.", "eV": {"r²SCAN+rVV10": 0.87, "CCSD(T) on a cluster": 1.18, "HSE06-D3(BJ)": 1.04, "rev-vdW-DF2": 0.9, "RPBE": 1.27, "ωB97M-V on a cluster": 1.04}, "agreement": "The slab's 3 methods with dispersion agree on the sign, and span 0.17 eV, or 20% of r²SCAN+rVV10's value. RPBE, without dispersion, has the same sign as r²SCAN+rVV10.", "zero_point_term_to_add_eV": {"r²SCAN+rVV10": 0.0}}, {"quantity": "reverse barrier", "definition": "The energy of the saddle less that of the path's end.", "eV": {"r²SCAN+rVV10": 1.28, "CCSD(T) on a cluster": 1.43, "HSE06-D3(BJ)": 1.3, "rev-vdW-DF2": 1.23, "RPBE": 1.37, "ωB97M-V on a cluster": 1.36}, "agreement": "The slab's 3 methods with dispersion span 0.07 eV, or 5% of r²SCAN+rVV10's value.", "zero_point_term_to_add_eV": {"r²SCAN+rVV10": -0.08}}, {"quantity": "adsorption energy", "definition": "The energy of the adsorbed complex less that of the reactants apart. It's negative where the gas binds, before it reacts. Only places near the reacting sites were searched.", "eV": {"r²SCAN+rVV10": -0.68, "CCSD(T) on a cluster": null, "HSE06-D3(BJ)": -0.65, "rev-vdW-DF2": -0.61, "RPBE": -0.41, "ωB97M-V on a cluster": null}, "agreement": "The slab's 3 methods with dispersion agree on the sign, and span 0.07 eV, or 10% of r²SCAN+rVV10's value. RPBE, without dispersion, has the same sign as r²SCAN+rVV10.", "zero_point_term_to_add_eV": {"r²SCAN+rVV10": 0.08}}, {"quantity": "reaction energy", "definition": "The energy of the path's end less that of the reactants apart. It's negative where the step releases energy. The product is the minimum in which this path ends, and may not be the lowest.", "eV": {"r²SCAN+rVV10": -0.41, "CCSD(T) on a cluster": -0.25, "HSE06-D3(BJ)": -0.26, "rev-vdW-DF2": -0.33, "RPBE": -0.09, "ωB97M-V on a cluster": -0.32}, "agreement": "The slab's 3 methods with dispersion agree on the sign, and span 0.15 eV, or 37% of r²SCAN+rVV10's value. RPBE, without dispersion, has the same sign as r²SCAN+rVV10.", "zero_point_term_to_add_eV": {"r²SCAN+rVV10": 0.08}}, {"quantity": "reaction energy to the lowest product found", "definition": "The same equation's energy, to the lowest product of a separate search over sites and conformers, which a learned potential proposed and DFT relaxed. No path to that product was calculated. This case's series take this value. Its route or site: directly. In it O57 is bonded to H116 and Si53; Si81 is bonded to F115, O78, O85 and C111; F115 is bonded to Si81; H116 is bonded to O57.", "eV": {"r²SCAN+rVV10": -0.48, "HSE06-D3(BJ)": -0.32, "rev-vdW-DF2": -0.39, "RPBE": -0.11}, "agreement": "The slab's 3 methods with dispersion agree on the sign, and span 0.16 eV, or 33% of r²SCAN+rVV10's value. RPBE, without dispersion, has the same sign as r²SCAN+rVV10."}], "rate_constants": {"about": "log₁₀ of rates in s⁻¹ over one saddle at one site, by harmonic transition-state theory. Each takes its method's energies, and r²SCAN+rVV10's quantum vibrations of the atoms that the zero-point terms cover, with those under 50 cm⁻¹ raised to that. The spread is that of the methods with dispersion. It isn't the whole error, since tunnelling, other paths, anharmonic motion and the other atoms' entropy are left out. None is given where a barrier is too low for the theory, or from a molecule that the method binds by under 3kT. They haven't been checked against measurements, and aren't rates of growth or etching.", "tables": [{"of": "From the gas over the saddle. It's for a free site and an ideal gas at 1 Torr, and holds while adsorbed molecules mostly desorb again. None is given where they would mostly fill the site.", "rates": [{"celsius": 25, "log10_per_second": {"r²SCAN+rVV10": null, "CCSD(T) on a cluster": -17.3, "HSE06-D3(BJ)": -14.9, "rev-vdW-DF2": -12.5, "RPBE": -18.8, "ωB97M-V on a cluster": -14.9}}, {"celsius": 250, "log10_per_second": {"r²SCAN+rVV10": -5.9, "CCSD(T) on a cluster": -8.9, "HSE06-D3(BJ)": -7.5, "rev-vdW-DF2": -6.2, "RPBE": -9.7, "ωB97M-V on a cluster": -7.5}, "spread_in_decades": 3.0}, {"celsius": 600, "log10_per_second": {"r²SCAN+rVV10": -2.5, "CCSD(T) on a cluster": -4.3, "HSE06-D3(BJ)": -3.5, "rev-vdW-DF2": -2.7, "RPBE": -4.9, "ωB97M-V on a cluster": -3.5}, "spread_in_decades": 1.8}]}, {"of": "From the adsorbed complex over the saddle. The molecule can desorb instead, so this doesn't rank gases by how readily they react.", "rates": [{"celsius": 25, "log10_per_second": {"r²SCAN+rVV10": -12.4, "HSE06-D3(BJ)": -14.9, "rev-vdW-DF2": -11.7, "RPBE": -14.6}, "spread_in_decades": 3.2}, {"celsius": 250, "log10_per_second": {"r²SCAN+rVV10": -1.7, "HSE06-D3(BJ)": -3.1, "rev-vdW-DF2": -1.3, "RPBE": -2.9}, "spread_in_decades": 1.8}, {"celsius": 600, "log10_per_second": {"r²SCAN+rVV10": 4.1, "HSE06-D3(BJ)": 3.2, "rev-vdW-DF2": 4.3, "RPBE": 3.3}, "spread_in_decades": 1.1}]}, {"of": "Backwards from the path's end over the saddle.", "rates": [{"celsius": 25, "log10_per_second": {"r²SCAN+rVV10": -8.0, "CCSD(T) on a cluster": -10.6, "HSE06-D3(BJ)": -8.4, "rev-vdW-DF2": -7.1, "RPBE": -9.4, "ωB97M-V on a cluster": -9.4}, "spread_in_decades": 3.5}, {"celsius": 250, "log10_per_second": {"r²SCAN+rVV10": 0.7, "CCSD(T) on a cluster": -0.8, "HSE06-D3(BJ)": 0.4, "rev-vdW-DF2": 1.2, "RPBE": -0.2, "ωB97M-V on a cluster": -0.1}, "spread_in_decades": 2.0}, {"celsius": 600, "log10_per_second": {"r²SCAN+rVV10": 5.2, "CCSD(T) on a cluster": 4.3, "HSE06-D3(BJ)": 5.1, "rev-vdW-DF2": 5.5, "RPBE": 4.7, "ωB97M-V on a cluster": 4.7}, "spread_in_decades": 1.2}]}]}, "notes": ["CCSD(T) on a cluster gave no energy for the adsorbed complex. That calculation wasn't run.", "ωB97M-V on a cluster gave no energy for the adsorbed complex. That calculation wasn't run."], "states": {"about": "All of these are r²SCAN+rVV10's, unless a key names another method. An atom's number is its place in the cell, and a bonded neighbour is any atom within about 1.3 times the sum of the covalent radii, which at a saddle can be a mere contact. Energies count from the surface before the step, with any arriving gas far away. An imaginary wavenumber is from DFT's curvature along a direction that the optimiser's model gave, so its size is roughly a lower limit. Stiff vibrations are the harmonic ones above 1300 cm⁻¹, of the atoms around the reacting bonds alone. A slab's gap and edges are those of the whole thin slab at its k-points, surface states and underside included, so they aren't the material's own. Where a molecule has no bound empty level, its LUMO is a state of its box. The dipole is the whole cell's, and is positive where its positive end is on top. Bader's charges are from VASP's smooth valence density, in basins that critic2 found, and in tests lay up to 0.23 e from those of our DFT code (about 6% of Si's, and 10% of H's). ", "in_order": [{"state": "the surface before the step", "is": "a minimum", "lengths_Å": {"Si81–O57": 1.61}, "bonded_neighbours_Å": {"O57": "Si81 1.61, Si53 1.62", "Si81": "O85 1.61, O57 1.61, O78 1.61, C111 1.92"}, "bader_charges_e": {"O57": -1.62, "Si81": 3.15}, "gap_eV": {"r²SCAN+rVV10": 6.75, "HSE06-D3(BJ)": 7.87}, "band_edges_from_the_vacuum_eV": {"r²SCAN+rVV10": {"highest_filled": -8.4, "lowest_empty": -1.66}, "HSE06-D3(BJ)": {"highest_filled": -9.34, "lowest_empty": -1.47}}, "dipole_e_Å": -0.25, "angles_deg": {"Si81–O57–Si53": 142}}, {"state": "the arriving gas", "is": "a molecule of HF", "lengths_Å": {"F115–H116": 0.92}, "stiff_vibrations_per_cm": [4055], "bonded_neighbours_Å": {"F115": "H116 0.92", "H116": "F115 0.92"}, "bader_charges_e": {"F115": -0.77, "H116": 0.77}, "homo_lumo_gap_eV": {"r²SCAN+rVV10": 9.72, "HSE06-D3(BJ)": 10.73}}, {"state": "the adsorbed complex", "is": "a minimum off the path, the lowest that was found with the gas whole, which may lie at another site", "energy_eV": -0.68, "lengths_Å": {"F115–H116": 0.98, "H116–O106": 1.48, "F115–H103": 1.8}, "stiff_vibrations_per_cm": [2903], "bonded_neighbours_Å": {"H103": "O99 0.97", "O106": "H109 0.96, Si83 1.66", "F115": "H116 0.98", "H116": "F115 0.98"}, "bader_charges_e": {"H103": 0.68, "O106": -1.45, "F115": -0.81, "H116": 0.78, "sum over the atoms from the gas": -0.04}, "gap_eV": {"r²SCAN+rVV10": 6.65, "HSE06-D3(BJ)": 7.72}, "dipole_e_Å": -0.17}, {"state": "the path's start", "is": "a minimum", "energy_eV": -0.54, "lengths_Å": {"Si81–F115": 4.68, "O57–H116": 4.16, "F115–H116": 0.95, "Si81–O57": 1.62}}, {"state": "the saddle", "is": "a saddle", "energy_eV": 0.87, "lengths_Å": {"Si81–F115": 1.99, "O57–H116": 1.16, "F115–H116": 1.2, "Si81–O57": 1.78}, "angles_deg": {"H116–F115–Si81": 73, "O57–Si81–F115": 70, "F115–H116–O57": 134, "Si81–O57–H116": 83}, "imaginary_wavenumber_per_cm": 564, "stiff_vibrations_per_cm": [1904], "bonded_neighbours_Å": {"O57": "H116 1.16, Si53 1.68, Si81 1.78", "Si81": "O78 1.61, O85 1.62, O57 1.78, C111 1.93, F115 1.99", "F115": "H116 1.20, Si81 1.99", "H116": "O57 1.16, F115 1.20"}, "bader_charges_e": {"O57": -1.56, "Si81": 3.15, "F115": -0.8, "H116": 0.69, "sum over the atoms from the gas": -0.1}, "gap_eV": {"r²SCAN+rVV10": 6.68, "HSE06-D3(BJ)": 7.81}, "dipole_e_Å": -0.31}, {"state": "the path's end", "is": "a minimum", "energy_eV": -0.41, "lengths_Å": {"Si81–F115": 1.58, "O57–H116": 0.97, "F115–H116": 2.84, "Si81–O57": 2.85}, "stiff_vibrations_per_cm": [3760], "bonded_neighbours_Å": {"O57": "H116 0.97, Si53 1.63", "Si81": "F115 1.58, O85 1.59, O78 1.60, C111 1.92", "F115": "Si81 1.58", "H116": "O57 0.97"}, "bader_charges_e": {"O57": -1.48, "Si81": 3.17, "F115": -0.84, "H116": 0.68, "sum over the atoms from the gas": -0.16}, "gap_eV": {"r²SCAN+rVV10": 6.74, "HSE06-D3(BJ)": 7.85}, "dipole_e_Å": -0.22}]}, "structures": {"about": "Positions in Å of the reacting groups and the atoms that hold them, with the vacuum along +z. The minima and saddles are r²SCAN+rVV10's. The slab is periodic in its plane, so two bonded atoms may be printed a cell apart.", "the path's start": "Si53 6.31 9.93 11.34; O57 5.29 11.12 11.78; O78 3.75 13.13 12.43; Si81 5.13 12.37 12.79; O85 6.39 13.36 12.80; C111 5.03 11.82 14.64; F115 2.82 9.01 15.08; H116 3.61 8.65 14.68", "the saddle": "Si53 6.39 9.85 11.33; O57 5.29 10.96 11.94; O78 3.87 13.22 12.35; Si81 5.06 12.36 13.01; O85 6.50 13.07 12.76; C111 4.99 12.64 14.92; F115 3.83 10.88 13.54; H116 4.44 10.50 12.57", "the path's end": "Si53 6.23 9.87 11.25; O57 5.06 10.97 11.49; O78 3.67 13.33 12.46; Si81 4.90 13.04 13.44; O85 6.35 13.37 12.86; C111 4.64 14.13 15.00; F115 4.80 11.61 14.10; H116 4.17 10.59 11.53"}, "run_times": ["relaxations with the learned potential PET-MAD and D3(BJ) (114 atoms): 111 s on 8 vCPUs (Intel Xeon).", "search for the lowest product with the learned potential PET-MAD and D3(BJ) (116 atoms): 531 s on 16 vCPUs (Intel Xeon).", "search for the step's paths with the learned potential PET-MAD and D3(BJ) (116 atoms): 3,113 s on 16 vCPUs (AMD EPYC).", "starts for a second search with the learned potential PET-MAD and D3(BJ) (116 atoms): 227 s on 8 vCPUs (Intel Xeon).", "searches for saddles and their ends with a learned potential, and not DFT (116 atoms): 130 s on one shared H100.", "single points on a second search's paths with the learned potential PET-MAD and D3(BJ) (116 atoms): 137 s on 4 vCPUs (AMD EPYC).", "first guesses at the step's saddles with the learned potential PET-MAD and D3(BJ) (116 atoms): 443 s on 16 vCPUs (AMD EPYC).", "relaxations with a learned potential, and not DFT (116 atoms): 61 s on one shared H100.", "checks of the proposed structures with the learned potential PET-MAD and D3(BJ) (116 atoms): 23 s on 8 vCPUs (AMD EPYC).", "single points of a molecule or a capped cluster in HSE06-D3(BJ), ωB97M-V, r²SCAN+rVV10, in a triple-zeta basis, in PySCF, 4 runs (2 to 16 atoms): 10 to 102 s each on 8 vCPUs (AMD EPYC).", "CCSD(T) of a molecule or a capped cluster in a triple-zeta basis, with MP2 in a quadruple-zeta one, in PySCF, 2 runs (2 to 14 atoms): 10 to 155 s each on 8 vCPUs (AMD EPYC).", "CCSD(T) of a molecule or a capped cluster in a triple-zeta basis, with MP2 in a quadruple-zeta one, in PySCF, 2 runs (16 atoms): 241 to 272 s each on 16 vCPUs (AMD EPYC)."]}